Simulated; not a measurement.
{"formula": "Rb3Cu2VCl9", "space_group": "P-3m1", "property": "plasma frequency and Fermi velocity", "method": {"name": "r²SCAN+U+rVV10 (U = 1 eV on V)", "program": "The DFT code and BoltzTraP2 26.3.1", "known_error": "In our tests on 28 metals, its plasma frequencies missed the measured ones by 13% in the median and were mostly too high, most of all in the magnets Fe and FeSn, at 1.7 and 2.6 times the measured."}, "notes": ["BoltzTraP2 interpolated the bands from 181 irreducible k-points. The sums over the Fermi surface are at 300 K, without spin–orbit coupling. The plasma frequency is Drude's, unscreened. All electrons are taken to have one mean free path λ, which isn't calculated. Correlations that make electrons heavier are left out.", "These figures depend on the U, and this method can leave a real Mott insulator metallic.", "These are the figures of the magnetic order that is given, and can change much with that order.", "The remaining notes are on the crystal's structure and ground state.", "r²SCAN binds monovalent Cu in halides too weakly against divalent Cu and the metal, by 0.3 to 0.5 eV for each Cu atom in our tests against measurement. So it makes the real CuCl, CuBr and CuI unstable, and halides with less Cu too stable.", "r²SCAN+U+rVV10 can choose the wrong magnetic order, or give one to a crystal that really has none."], "caution": "Some of these results are doubtful; see the notes after them.", "values": {"plasma_frequency_eV": 0.62, "rms_fermi_velocity_1e5_m_per_s": 1.42, "resistivity_times_mean_free_path_1e-16_ohm_m2": 211, "lowest_plasma_frequency_eV": 0.37, "highest_plasma_frequency_eV": 0.72, "resistivity_times_mean_free_path_along_best_axis_1e-16_ohm_m2": 173, "resistivity_times_mean_free_path_along_worst_axis_1e-16_ohm_m2": 374, "spin_polarisation_of_current_percent": -100}, "structure": {"cell": {"a": 6.905, "c": 8.481}, "sites": [["Rb", "1a", 0, 0, 0], ["Rb", "2d", "1/3", "2/3", 0.3285], ["Cu", "2d", "1/3", "2/3", 0.8517], ["V", "1b", 0, 0, 0.5], ["Cl", "3e", 0.5, 0, 0], ["Cl", "6i", 0.1645, 0.8355, 0.662]], "relaxed_in": "r²SCAN+U+rVV10 (U = 1 eV on V)", "starting_structure": "a calculated one from the Alexandria database"}, "ground_state": {"method": "r²SCAN+U+rVV10", "program": "dft", "energy_above_hull_meV_per_atom": 6, "magnetic_order": "ferromagnetic"}, "notes_on_the_results": {"notes": ["The plasma frequency is 0.72 eV in the ab plane and 0.37 along c, with a root mean square of 0.62.", "The resistivity times λ is 173 × 10⁻¹⁶ Ω m² in the ab plane and 374 along c, with a harmonic mean of 211.", "The mean plasma frequency is 0.00 eV for the majority spin and 0.62 eV for the minority spin, which add in squares. In these sums the two spins have 0.00 and 0.17 states per eV and atom. With one relaxation time, the current's spin polarisation is 100%, in favour of the minority spin.", "In this method it has few carriers, whose number rests on a slight overlap of the bands, so these figures are only rough.", "The remaining notes are on the crystal's structure and ground state.", "The crystal comes out as a metal with its U, which suits insulators: a U favours moments, and an order of charges or orbitals that would open a gap can be missed."]}, "run_times": {"this_property": ["r²SCAN+U+rVV10 single point with band energies, 5 runs (15 atoms, 288 k-points, spin-polarised): from 24 s (bands at 38 k-points) to 2.3 min (bands at 320 k-points) on 16 vCPUs (Intel Xeon), summing to 6.0 min.", "BoltzTraP2, band interpolation and Boltzmann transport, 3 runs (15 atoms, 5 bands): from 3 s (181 irreducible k-points) to 4 s (94 irreducible k-points) on 4 vCPUs (AMD EPYC), summing to 11 s.", "Together these used 96 vCPU-minutes."]}}